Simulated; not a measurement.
{"material": "amorphous Zr₃₆Hf₂₆Al₂₃Y₁₅ oxide", "nominal_atomic_percent": {"Al": 8.19, "Hf": 9.25, "O": 64.41, "Y": 5.34, "Zr": 12.81}, "how_its_cells_were_made": "The learned potential PET-MAD-S 1.6 cooled 6 melts of about 101 atoms (starting temperature 4100 to 4500 K) at 90 to 99 K/ps, with its pressure corrected to DFT's, to 45% of their starting temperature, and then to 300 K in a few ps. VASP, in r²SCAN+rVV10 without spin, then relaxed each glass's atoms and volume at 0 K. Springs kept the hot anions from pairing. So fast a quench leaves more disorder than a real glass has, and the composition may really crystallise or unmix.", "cells": 6, "density": {"method": "The volume that VASP's r²SCAN+rVV10 gave after the learned potential's quench.", "known_error": "It was 4% from the measured density (root mean square) in 45 oxide glasses and dense films.", "g_per_cm3": 6.01}, "thermal_conductivity": {"method": "Calculated by the harmonic theory of Allen and Feldman, in r²SCAN+rVV10 without spin, by our plane-wave PAW DFT code. That relaxed each cell's atoms again at its volume, to 0.003 eV/Å, and found its force constants by perturbation theory, at 500 eV and Γ. They were interpolated to 4×4×4 wavevectors, with the long-ranged forces of the Born charges. A mode's diffusivity sums its couplings to the others by the heat flux, and we gave that sum's delta function a Gaussian's standard deviation of 1.1 to 1.2 meV, which is four spacings of the lower half of the modes. The modes have Bose–Einstein statistics, and the structure is frozen at every temperature. Anharmonicity, the long free paths of sound waves, any electrons' heat and a film's interfaces are left out.", "known_error": "It usually reads low, and it failed its check on films. For about 55 bulk oxide glasses at room temperature, it gave a median 0.8 of the measured value, and 0.65 to 1.1 for eight in ten. About a quarter of those were measured as diffusivities, which we multiplied by our own heat capacities. For 19 oxide and nitride films the median was 0.8 too, but that range was 0.5 to 1.6, and it predicted the changes between one laboratory's films no better than assuming none. In–Zn and In–Ga–Zn oxides read 0.45 to 0.75, and no oxide of Hf or Zr could be checked. Other temperatures are nearly unchecked, and the cold values can be much lower still, as Si₃N₄'s was at 100 K.", "numerical_tests": "In tests on three to fourteen oxide cells each, other k-points, a higher cutoff or HSE06 moved the value at 300 K by under 2%. Twice the atoms moved Al₂O₃'s by 2%, and SiO₂'s by −1 ± 8%. VASP's force constants, with our own sum, agreed within 3% in two cells.", "at_300_k_w_per_m_k": 0.895, "its_standard_error_over_the_cells": 0.02, "by_cell_at_300_k_w_per_m_k": {"1": 0.889, "2": 0.881, "3": 0.9, "4": 0.839, "5": 0.896, "6": 0.965}, "thermal_diffusivity_at_300_k_mm2_per_s": 0.366, "by_temperature_w_per_m_k": {"100 K": 0.422, "150 K": 0.6, "200 K": 0.732, "250 K": 0.827, "300 K": 0.895, "400 K": 0.981, "500 K": 1.03, "600 K": 1.06}}, "minimum_thermal_conductivity": {"method": "Cahill and Pohl's formula, for comparison, with the speeds of sound from Voigt's averages of VASP's r²SCAN+rVV10 elastic constants. For those a learned potential proposed how the ions follow a strain.", "known_error": "For about 75 oxides and nitrides, the value at 300 K was a median 1.0 times the measured one, and 0.7 to 1.6 for eight in ten. Such cells' Young's moduli average about a fifth under the measured ones, so the speeds are probably a tenth low.", "longitudinal_and_transverse_speeds_km_per_s": [5.54, 2.89], "at_300_k_w_per_m_k": 1.0, "at_high_temperature_w_per_m_k": 1.2}, "thermodynamics": {"method": "Our harmonic sums over the same r²SCAN+rVV10 modes of our DFT code, at constant volume.", "known_error": "They weren't checked against measurements. They leave out anharmonicity, expansion, the glass transition and the configurational entropy.", "heat_capacity_j_per_g_k": {"100 K": 0.157, "150 K": 0.245, "200 K": 0.315, "250 K": 0.368, "300 K": 0.407, "400 K": 0.457, "500 K": 0.486, "600 K": 0.503}, "vibrational_entropy_at_300_k_j_per_k_and_mole_of_atoms": 18.6, "zero_point_energy_mev_per_atom": 71.4}, "vibrations": {"method": "Our sums over the same harmonic r²SCAN+rVV10 modes and Allen–Feldman diffusivities of our DFT code, with the cells pooled. A participation ratio is 1 where all atoms share a mode's energy equally.", "known_error": "They weren't checked against measurements. In four cells of various glasses, VASP's wavenumbers agreed within about 5 cm⁻¹ (root mean square). So small a cell describes the lowest band poorly, and overstates a localised mode's participation ratio.", "columns": ["per cent of the modes", "their mean diffusivity in mm²/s", "per cent of the conductivity at 300 K", "their mean participation ratio at Γ", "per cent of the infrared intensity at Γ, by the Born charges of every cell"], "by_wavenumber_per_cm": {"0 to 50": [1.3, 1.017, 4.8, 0.17, 0.1], "50 to 100": [6.0, 0.559, 12.2, 0.21, 0.7], "100 to 150": [8.5, 0.443, 13.5, 0.27, 1.6], "150 to 200": [8.6, 0.405, 12.1, 0.36, 4.2], "200 to 250": [8.8, 0.372, 10.9, 0.4, 6.2], "250 to 300": [8.0, 0.334, 8.6, 0.42, 8.8], "300 to 350": [7.6, 0.314, 7.2, 0.41, 11.5], "350 to 400": [7.3, 0.308, 6.4, 0.39, 11.1], "400 to 450": [7.1, 0.296, 5.5, 0.37, 9.9], "450 to 500": [6.9, 0.295, 4.9, 0.35, 11.8], "500 to 550": [6.4, 0.28, 4.0, 0.32, 9.1], "550 to 600": [5.4, 0.276, 3.1, 0.31, 7.5], "600 to 650": [4.1, 0.295, 2.2, 0.29, 4.6], "650 to 700": [3.9, 0.294, 1.9, 0.28, 4.4], "700 to 750": [3.4, 0.275, 1.4, 0.23, 2.4], "750 to 800": [3.2, 0.192, 0.8, 0.16, 2.2], "800 to 850": [2.2, 0.148, 0.4, 0.11, 2.1], "850 to 900": [1.0, 0.133, 0.1, 0.06, 1.4], "900 to 950": [0.2, 0.041, 0.0, 0.03, 0.3], "950 to 1000": [0.1, 0.047, 0.0, 0.02, 0.1]}}, "dielectric_response": {"method": "Perturbation theory in r²SCAN+rVV10 by our DFT code, on a shifted 2×2×2 mesh, with the ions' part from the harmonic modes at Γ. One soft mode can dominate that part in a cell, so these are medians over every cell.", "known_error": "These weren't themselves checked against measurements. In 356 oxide cells both constants were a median 2% above those of a method in VASP, whose static constant erred by about 25% against measured oxides. That one was 1.6 to 1.8 times too high for five of nine films with much La or Zr, and only 0.4 to 0.6 of the four highest measured constants, those of Nb₂O₅, SrTa₂O₆, LaLuO₃ and a bismuth borate.", "electronic_dielectric_constant": 4.04, "static_dielectric_constant": 18.7, "mean_born_charges_e": {"Al": 2.94, "Hf": 4.9, "O": -2.38, "Y": 3.88, "Zr": 4.89}}, "run_times": ["r²SCAN+rVV10 relaxation, perturbation theory with a field and Allen–Feldman sums in our DFT code, 6 runs (99 to 104 atoms): 566 to 699 s each on 16 vCPUs (AMD EPYC, Intel Xeon)."]}